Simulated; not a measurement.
{"material": "Zr₂Rh on Cd₂SeTe(001)", "family": "metallic compounds on III–V and II–VI semiconductors", "design": {"semiconductor": "Cd2SeTe", "face": "(001)", "contact": "Zr2Rh"}, "name": "Zr₂Rh on Cd₂SeTe(001)", "semiconductor": "Cd2SeTe", "semiconductor_face": "(001)", "contact": "Zr2Rh", "contact_structure": "relaxed from COD 1524522", "contact_space_group": "I4/mcm", "spin": "none, so any magnetic order is left out", "terminating_element": null, "segregated_element": null, "method": "Periodic cells of alternating semiconductor and contact, each with two interfaces and its own orientation of the contact, which takes the strain. The learned potential PET-MAD chose each cell's endings and arrangement. Our DFT code then relaxed all but the semiconductor's middle in r²SCAN (with that build's own PAW datasets, at 480 eV). That build's own runs of the bulk crystals set its energies and levels against tables of the crystals' lattices, energies of formation and HSE06 band edges. Those tables and the comparison with measurements were made beforehand, with older builds of our DFT code. A barrier joins r²SCAN's Fermi level to the bulk's HSE06 band edges through the electrostatic potential in that middle, with spin–orbit coupling in the valence edge. It and the interface energy are means of the cell's two interfaces. The interface energy is against the bulk semiconductor and the strained contact, whose strain energy is the learned potential's, at the chemical potentials given, which are in the middle of any range that is left free, and against the pure element for any added atoms. That with no reservoir has each cell at the potentials that favour it least, of those that the two crystals allow with the difference between the two mixed elements held as given. A relaxation has settled once its forces are under 0.12 eV/Å and the next step promises under 0.03 eV, or once they are under 0.35 eV/Å and two steps have gained under 0.03 eV.", "check_against_measurements": {"summary": "This method failed its comparison with measurements on such contacts. Against 47 published barriers of cleanly laid contacts on III–V crystals, nearly all pure metals and two on an antimony-covered face, it was 0.30 eV off (root mean square), and 0.19 eV too low on average. The difference between two contacts on one crystal was 0.22 eV off, which is worse than the 0.17 eV of predicting none, though the difference between two semiconductors under one metal did beat that. These compounds, the ordered alloys and interface energies are unchecked. So these values are this method's, and aren't known to be a real contact's.", "properties": {}}, "notes": ["every interface is clean and at 0 K; the search lets the outer 3 to 4 Å of each crystal mix, which for a reactive metal can take up most or all of the contact, as that may be only 11 Å thick", "the search is short and can miss the lowest arrangement, and the barriers have no image lowering or band bending", "the k-mesh is shifted to leave out the zone's centre, so states at a band's very edge aren't sampled; a negative barrier means that the Fermi level lies in the band, and its size is rough", "VASP supplied the band edges' small steps from the k-mesh to the true extrema, and the spin–orbit shift", "the two mixed elements' chemical potentials differ as the energies of formation of CdSe and CdTe do, or as nearly as the contact allows", "Cd₂SeTe is an ordered crystal, which stands for the alloy with equal parts", "a parent compound's calculated gap is 0.2 to 0.4 eV too narrow, so this crystal's is probably narrower than the real alloy's", "the comparison with measurements above has no II–VI crystal; in a separate one, electron barriers on ZnS, ZnTe and CdTe were nearly 0.4 eV too low"], "caution": "Some of these results are doubtful; see the notes after them.", "electron_barrier_eV": -0.1, "hole_barrier_eV": 1.2, "hse06_band_gap_eV": 1.1, "interface_energy_J_per_m2": null, "interface_energy_with_no_reservoir_J_per_m2": null, "values_are": "means over the cells", "cells_without_a_result": 0, "barrier_standard_error_eV": 0.14, "barrier_standard_error_is": "from the difference between a cell's two interfaces", "chemical_potentials_against_the_elements_eV": {"Cd": -0.55, "Se": -0.95, "Te": -0.55, "Zr": -0.44, "Rh": -0.89}, "cells": [{"contact_face": "(001)", "contact_strains_percent": [-1.9, -1.9], "area_angstrom2": 40.5, "formula": "Cd16Rh10Se13Te8Zr21", "electron_barrier_eV": -0.2, "hole_barrier_eV": 1.3, "interface_energy_J_per_m2": null, "rough_electron_barriers_at_the_semiconductors_upper_and_lower_faces_from_the_field_in_its_middle_eV": [-0.07, -0.33], "k_mesh": [4, 4, 1], "largest_force_eV_per_angstrom": 0.111, "relaxation_settled": true, "thickest_mixed_layer_angstrom": 1.9, "contact_atoms": 31, "contact_atoms_over_3.6_angstrom_from_the_semiconductors": 18, "structure_from_the_learned_potential": {"lattice_angstrom": [[4.5, 4.501, 0.0], [-4.5, 4.501, 0.0], [1.848, -1.286, 42.015]], "species": ["Rh", "Rh", "Zr", "Zr", "Zr", "Zr", "Rh", "Rh", "Se", "Se", "Cd", "Se", "Zr", "Cd", "Te", "Te", "Cd", "Cd", "Se", "Se", "Cd", "Cd", "Te", "Te", "Cd", "Cd", "Se", "Se", "Cd", "Cd", "Te", "Te", "Cd", "Cd", "Se", "Se", "Cd", "Cd", "Te", "Te", "Cd", "Cd", "Se", "Se", "Se", "Se", "Zr", "Zr", "Zr", "Zr", "Rh", "Rh", "Zr", "Zr", "Zr", "Zr", "Rh", "Rh", "Zr", "Zr", "Zr", "Zr", "Rh", "Rh", "Zr", "Zr", "Zr", "Zr"], "cartesian_positions_angstrom": [[2.668, 3.523, -18.45], [-1.812, 3.54, -18.425], [0.423, 4.312, -17.058], [-2.575, 5.777, -16.993], [0.445, 7.399, -16.967], [-1.208, 1.282, -16.917], [2.627, 3.561, -15.608], [-1.839, 3.628, -15.509], [0.328, 2.429, -14.943], [-0.562, 5.815, -14.903], [-4.051, 4.246, -14.086], [2.441, 4.729, -13.324], [-2.199, 6.713, -13.012], [-2.112, 3.016, -12.587], [-0.072, 6.69, -11.006], [0.142, 2.278, -11.0], [-0.044, 8.963, -9.319], [0.022, 4.492, -9.216], [2.266, 4.509, -7.797], [-2.276, 4.49, -7.844], [-2.25, 6.751, -6.324], [2.25, 6.751, -6.324], [-0.0, 6.751, -4.631], [0.0, 2.25, -4.631], [0.0, 0.0, -2.94], [0.0, 4.501, -2.94], [2.25, 4.501, -1.47], [-2.25, 4.501, -1.47], [-2.25, 6.751, 0.0], [2.25, 6.751, 0.0], [-0.0, 6.751, 1.693], [0.0, 2.25, 1.693], [0.0, 0.0, 3.384], [0.0, 4.501, 3.384], [2.25, 4.501, 4.854], [-2.25, 4.501, 4.854], [-2.25, 6.751, 6.324], [2.25, 6.751, 6.324], [-0.008, 6.781, 8.026], [0.006, 2.281, 8.027], [0.006, 4.547, 9.695], [-0.003, 0.046, 9.694], [2.249, 4.522, 11.138], [-2.249, 4.155, 11.177], [-0.124, 6.752, 12.443], [0.127, 2.249, 12.445], [2.251, 6.061, 13.385], [-0.831, 4.503, 13.591], [-3.664, 4.502, 13.593], [2.252, 3.186, 13.643], [0.027, 6.747, 15.053], [-0.02, 2.246, 15.056], [-2.248, 3.026, 16.356], [-2.248, 5.998, 16.385], [0.767, 4.51, 16.39], [3.737, 4.511, 16.392], [0.016, 6.762, 17.852], [-0.008, 2.262, 17.858], [-0.74, 4.51, 19.284], [-3.757, 4.51, 19.286], [2.256, 3.005, 19.274], [2.253, 6.025, 19.287], [0.002, 2.254, 20.725], [0.012, 6.762, 20.719], [3.739, 4.511, 22.177], [0.776, 4.506, 22.148], [-2.243, 3.045, 22.17], [-2.239, 5.996, 22.138]]}, "structure_relaxed_in_r2scan": {"lattice_angstrom": [[4.5, 4.501, 0.0], [-4.5, 4.501, 0.0], [1.859, -1.315, 41.982]], "species": ["Rh", "Rh", "Zr", "Zr", "Zr", "Zr", "Rh", "Rh", "Se", "Se", "Cd", "Se", "Zr", "Cd", "Te", "Te", "Cd", "Cd", "Se", "Se", "Cd", "Cd", "Te", "Te", "Cd", "Cd", "Se", "Se", "Cd", "Cd", "Te", "Te", "Cd", "Cd", "Se", "Se", "Cd", "Cd", "Te", "Te", "Cd", "Cd", "Se", "Se", "Se", "Se", "Zr", "Zr", "Zr", "Zr", "Rh", "Rh", "Zr", "Zr", "Zr", "Zr", "Rh", "Rh", "Zr", "Zr", "Zr", "Zr", "Rh", "Rh", "Zr", "Zr", "Zr", "Zr"], "cartesian_positions_angstrom": [[2.679, 3.584, -18.413], [-1.881, 3.568, -18.396], [0.408, 4.328, -17.003], [-2.554, 5.831, -16.94], [0.46, 7.415, -16.936], [-1.182, 1.308, -16.899], [2.598, 3.635, -15.57], [-1.867, 3.621, -15.484], [0.308, 2.449, -14.902], [-0.545, 5.841, -14.884], [-4.069, 4.251, -14.115], [2.456, 4.714, -13.249], [-2.2, 6.734, -13.002], [-2.079, 2.966, -12.65], [-0.053, 6.653, -10.987], [0.164, 2.263, -10.968], [-0.051, 8.939, -9.329], [0.021, 4.486, -9.189], [2.273, 4.505, -7.773], [-2.284, 4.484, -7.819], [-2.25, 6.751, -6.324], [2.25, 6.751, -6.324], [0.0, 6.751, -4.631], [0.0, 2.25, -4.631], [0.0, 0.0, -2.94], [0.0, 4.501, -2.94], [2.25, 4.501, -1.47], [-2.25, 4.501, -1.47], [-2.25, 6.751, 0.0], [2.25, 6.751, 0.0], [0.0, 6.751, 1.693], [0.0, 2.25, 1.693], [0.0, 0.0, 3.384], [0.0, 4.501, 3.384], [2.25, 4.501, 4.854], [-2.25, 4.501, 4.854], [-2.25, 6.751, 6.324], [2.25, 6.751, 6.324], [-0.01, 6.782, 8.012], [0.011, 2.281, 8.012], [-0.007, 4.549, 9.71], [0.012, 0.048, 9.711], [2.252, 4.566, 11.113], [-2.247, 4.002, 11.196], [-0.2, 6.75, 12.394], [0.208, 2.245, 12.399], [2.254, 6.156, 13.309], [-0.792, 4.497, 13.569], [-3.696, 4.496, 13.579], [2.256, 3.275, 13.698], [-0.018, 6.754, 15.037], [0.029, 2.254, 15.039], [-2.242, 2.947, 16.354], [-2.245, 5.979, 16.459], [0.738, 4.498, 16.452], [3.778, 4.498, 16.463], [-0.006, 6.747, 17.838], [0.015, 2.243, 17.843], [-0.754, 4.515, 19.29], [-3.751, 4.508, 19.32], [2.251, 3.025, 19.303], [2.254, 6.036, 19.287], [0.017, 2.269, 20.725], [-0.017, 6.757, 20.714], [3.743, 4.507, 22.15], [0.75, 4.524, 22.122], [-2.248, 3.031, 22.121], [-2.263, 6.029, 22.149]]}}, {"contact_face": "(110)", "contact_strains_percent": [6.0, -1.9], "area_angstrom2": 81.0, "formula": "Cd31Rh18Se21Te17Zr46", "electron_barrier_eV": -0.0, "hole_barrier_eV": 1.1, "interface_energy_J_per_m2": null, "rough_electron_barriers_at_the_semiconductors_upper_and_lower_faces_from_the_field_in_its_middle_eV": [0.24, -0.24], "depth_of_the_deepest_atom_whose_bonding_differs_from_the_bulks_angstrom": 4.6, "k_mesh": [4, 4, 1], "largest_force_eV_per_angstrom": 0.093, "relaxation_settled": true, "thickest_mixed_layer_angstrom": 1.5, "contact_atoms": 64, "contact_atoms_over_3.6_angstrom_from_the_semiconductors": 43, "structure_from_the_learned_potential": {"lattice_angstrom": [[0.0, 9.002, 0.0], [-9.0, -4.501, 0.0], [-1.98, -0.42, 42.712]], "species": ["Zr", "Zr", "Zr", "Zr", "Zr", "Zr", "Zr", "Zr", "Zr", "Se", "Zr", "Zr", "Zr", "Se", "Se", "Se", "Se", "Cd", "Cd", "Cd", "Te", "Te", "Te", "Te", "Cd", "Cd", "Cd", "Cd", "Se", "Se", "Se", "Se", "Cd", "Cd", "Cd", "Cd", "Te", "Te", "Te", "Te", "Cd", "Cd", "Cd", "Cd", "Se", "Se", "Se", "Se", "Cd", "Cd", "Cd", "Cd", "Te", "Te", "Te", "Te", "Cd", "Cd", "Cd", "Cd", "Se", "Se", "Se", "Se", "Cd", "Cd", "Cd", "Cd", "Te", "Te", "Te", "Te", "Cd", "Cd", "Cd", "Cd", "Te", "Zr", "Se", "Se", "Se", "Se", "Zr", "Zr", "Zr", "Zr", "Zr", "Zr", "Zr", "Zr", "Zr", "Rh", "Rh", "Rh", "Rh", "Rh", "Rh", "Zr", "Zr", "Zr", "Zr", "Zr", "Zr", "Zr", "Zr", "Zr", "Zr", "Zr", "Zr", "Rh", "Rh", "Rh", "Rh", "Rh", "Rh", "Zr", "Zr", "Zr", "Zr", "Zr", "Zr", "Zr", "Zr", "Zr", "Zr", "Zr", "Zr", "Rh", "Rh", "Rh", "Rh", "Rh", "Rh"], "cartesian_positions_angstrom": [[-1.336, 2.263, -17.549], [-4.341, -2.26, -17.591], [-7.427, 2.294, -17.383], [-4.291, 3.774, -16.324], [-4.149, 0.671, -16.37], [-7.198, -0.649, -16.052], [-7.236, -3.656, -16.111], [-1.455, 5.285, -15.962], [-1.389, -0.801, -15.97], [-5.995, 1.99, -15.022], [-1.556, 2.248, -14.643], [-4.244, 6.739, -14.588], [-8.273, 2.26, -13.958], [0.141, 4.224, -13.939], [0.231, 0.32, -13.969], [-3.179, 0.181, -13.941], [-3.266, 4.265, -13.936], [-6.808, -2.168, -13.1], [-2.027, 6.738, -12.651], [-2.403, 2.234, -11.695], [-4.493, -2.265, -11.169], [-8.8, 2.271, -11.007], [-8.781, -2.233, -10.832], [-4.976, 2.231, -10.956], [-4.518, 4.478, -9.353], [-4.514, -0.009, -9.35], [-8.968, 4.482, -9.198], [-8.972, 0.051, -9.201], [-6.721, -0.008, -7.784], [-6.719, 4.508, -7.783], [-2.269, -0.012, -7.853], [-2.272, 4.513, -7.855], [-6.75, -2.25, -6.324], [-6.75, 2.25, -6.324], [-2.25, 6.751, -6.324], [-2.25, 2.25, -6.324], [-4.5, 6.751, -4.631], [-4.5, 2.25, -4.631], [-9.0, 2.25, -4.631], [-9.0, -2.25, -4.631], [-4.5, -0.0, -2.94], [-4.5, 4.501, -2.94], [0.0, 0.0, -2.94], [-9.0, 0.0, -2.94], [-6.75, -0.0, -1.47], [-6.75, 4.501, -1.47], [-2.25, -0.0, -1.47], [-2.25, 4.501, -1.47], [-6.75, -2.25, 0.0], [-6.75, 2.25, 0.0], [-2.25, 6.751, 0.0], [-2.25, 2.25, 0.0], [-4.5, 6.751, 1.693], [-4.5, 2.25, 1.693], [-9.0, 2.25, 1.693], [-9.0, -2.25, 1.693], [-4.5, -0.0, 3.384], [-4.5, 4.501, 3.384], [0.0, 0.0, 3.384], [-9.0, 0.0, 3.384], [-6.75, -0.0, 4.854], [-6.75, 4.501, 4.854], [-2.25, -0.0, 4.854], [-2.25, 4.501, 4.854], [-6.75, -2.25, 6.324], [-6.75, 2.25, 6.324], [-2.25, 6.751, 6.324], [-2.25, 2.25, 6.324], [-4.448, 6.949, 7.966], [-4.516, 2.044, 8.102], [-9.047, 2.068, 7.98], [-8.984, -2.604, 8.061], [-3.927, 4.512, 9.279], [-1.109, 4.341, 9.434], [-4.425, -0.284, 10.305], [-8.401, 3.465, 10.329], [-7.325, 0.323, 10.748], [-8.489, -2.326, 10.906], [-5.92, -3.055, 10.929], [-1.803, 1.237, 11.58], [-2.24, 6.334, 11.851], [-5.09, 2.68, 12.456], [-2.657, 3.719, 12.218], [-0.05, 5.071, 13.006], [-6.825, 4.622, 12.96], [-0.725, 8.17, 13.048], [-3.676, 0.591, 13.249], [-6.262, -1.301, 13.035], [-0.322, 2.008, 14.095], [-3.258, 6.329, 14.412], [-6.466, 1.721, 14.656], [-1.823, 4.093, 15.083], [-4.763, 4.058, 14.861], [-7.854, -0.486, 15.277], [-7.995, 3.967, 15.227], [-4.889, -0.571, 15.31], [-1.944, -0.367, 15.313], [-3.33, 1.974, 16.007], [-6.344, -2.867, 15.829], [-0.464, 6.33, 16.047], [-0.477, 3.444, 17.487], [-3.292, -1.082, 17.544], [-6.293, 3.344, 17.482], [-3.456, 4.856, 17.434], [-6.375, 0.272, 17.541], [-0.288, 0.386, 17.473], [-3.33, 1.892, 19.023], [-6.327, -2.674, 18.973], [-0.353, 6.383, 19.09], [-1.862, 4.146, 19.784], [-4.833, -0.403, 19.781], [-7.833, 4.129, 19.753], [-4.835, 4.115, 19.797], [-7.87, -0.414, 19.759], [-1.821, -0.385, 19.798], [-3.358, 6.366, 20.529], [-6.347, 1.852, 20.458], [-0.344, 1.884, 20.508], [-3.277, 3.406, 22.058], [-6.343, -1.11, 21.992], [-0.34, 7.927, 22.066], [-6.332, 4.805, 22.016], [-0.338, 4.845, 22.082], [-3.302, 0.332, 22.049], [-6.343, 1.837, 23.52], [-0.331, 1.879, 23.667], [-3.275, 6.328, 23.716], [-4.796, 4.082, 24.215], [-7.826, -0.389, 24.222], [-1.795, -0.425, 24.326], [-7.848, 4.064, 24.251], [-1.791, 4.133, 24.367], [-4.763, -0.432, 24.165]]}, "structure_relaxed_in_r2scan": {"lattice_angstrom": [[0.0, 9.002, 0.0], [-9.0, -4.501, 0.0], [-1.909, -0.41, 42.698]], "species": ["Zr", "Zr", "Zr", "Zr", "Zr", "Zr", "Zr", "Zr", "Zr", "Se", "Zr", "Zr", "Zr", "Se", "Se", "Se", "Se", "Cd", "Cd", "Cd", "Te", "Te", "Te", "Te", "Cd", "Cd", "Cd", "Cd", "Se", "Se", "Se", "Se", "Cd", "Cd", "Cd", "Cd", "Te", "Te", "Te", "Te", "Cd", "Cd", "Cd", "Cd", "Se", "Se", "Se", "Se", "Cd", "Cd", "Cd", "Cd", "Te", "Te", "Te", "Te", "Cd", "Cd", "Cd", "Cd", "Se", "Se", "Se", "Se", "Cd", "Cd", "Cd", "Cd", "Te", "Te", "Te", "Te", "Cd", "Cd", "Cd", "Cd", "Te", "Zr", "Se", "Se", "Se", "Se", "Zr", "Zr", "Zr", "Zr", "Zr", "Zr", "Zr", "Zr", "Zr", "Rh", "Rh", "Rh", "Rh", "Rh", "Rh", "Zr", "Zr", "Zr", "Zr", "Zr", "Zr", "Zr", "Zr", "Zr", "Zr", "Zr", "Zr", "Rh", "Rh", "Rh", "Rh", "Rh", "Rh", "Zr", "Zr", "Zr", "Zr", "Zr", "Zr", "Zr", "Zr", "Zr", "Zr", "Zr", "Zr", "Rh", "Rh", "Rh", "Rh", "Rh", "Rh"], "cartesian_positions_angstrom": [[-1.408, 2.272, -17.54], [-4.412, -2.264, -17.606], [-7.445, 2.291, -17.417], [-4.354, 3.757, -16.323], [-4.193, 0.659, -16.372], [-7.308, -0.653, -16.036], [-7.308, -3.672, -16.097], [-1.476, 5.269, -15.989], [-1.406, -0.779, -15.998], [-6.055, 1.916, -15.02], [-1.626, 2.254, -14.618], [-4.25, 6.726, -14.584], [-8.292, 2.269, -13.942], [0.066, 4.235, -13.906], [0.156, 0.312, -13.931], [-3.236, 0.178, -13.95], [-3.317, 4.281, -13.962], [-6.858, -2.192, -13.155], [-2.018, 6.762, -12.66], [-2.282, 2.244, -11.613], [-4.486, -2.26, -11.167], [-8.769, 2.27, -10.981], [-8.669, -2.242, -10.749], [-4.906, 2.24, -10.974], [-4.509, 4.479, -9.357], [-4.51, 0.002, -9.356], [-8.961, 4.461, -9.16], [-8.964, 0.064, -9.17], [-6.698, -0.002, -7.761], [-6.694, 4.504, -7.759], [-2.27, -0.012, -7.832], [-2.269, 4.514, -7.833], [-6.75, -2.25, -6.324], [-6.75, 2.25, -6.324], [-2.25, 6.751, -6.324], [-2.25, 2.25, -6.324], [-4.5, 6.751, -4.631], [-4.5, 2.25, -4.631], [-9.0, 2.25, -4.631], [-9.0, -2.25, -4.631], [-4.5, 0.0, -2.94], [-4.5, 4.501, -2.94], [0.0, 0.0, -2.94], [-9.0, 0.0, -2.94], [-6.75, 0.0, -1.47], [-6.75, 4.501, -1.47], [-2.25, 0.0, -1.47], [-2.25, 4.501, -1.47], [-6.75, -2.25, 0.0], [-6.75, 2.25, 0.0], [-2.25, 6.751, 0.0], [-2.25, 2.25, 0.0], [-4.5, 6.751, 1.693], [-4.5, 2.25, 1.693], [-9.0, 2.25, 1.693], [-9.0, -2.25, 1.693], [-4.5, 0.0, 3.384], [-4.5, 4.501, 3.384], [0.0, 0.0, 3.384], [-9.0, 0.0, 3.384], [-6.75, 0.0, 4.854], [-6.75, 4.501, 4.854], [-2.25, 0.0, 4.854], [-2.25, 4.501, 4.854], [-6.75, -2.25, 6.324], [-6.75, 2.25, 6.324], [-2.25, 6.751, 6.324], [-2.25, 2.25, 6.324], [-4.45, 6.944, 7.956], [-4.521, 2.008, 8.073], [-9.049, 2.122, 7.999], [-8.991, -2.588, 8.042], [-3.959, 4.471, 9.277], [-1.146, 4.409, 9.522], [-4.422, -0.322, 10.353], [-8.323, 3.391, 10.438], [-7.352, 0.294, 10.72], [-8.552, -2.347, 10.896], [-5.977, -3.042, 10.892], [-1.852, 1.221, 11.596], [-2.344, 6.365, 11.866], [-5.131, 2.678, 12.407], [-2.68, 3.718, 12.292], [-0.072, 5.084, 13.006], [-6.831, 4.662, 12.979], [-0.767, 8.137, 13.096], [-3.718, 0.632, 13.313], [-6.305, -1.309, 13.046], [-0.278, 2.016, 14.096], [-3.259, 6.282, 14.474], [-6.478, 1.772, 14.76], [-1.792, 4.049, 15.014], [-4.713, 3.967, 14.749], [-7.831, -0.48, 15.238], [-7.989, 4.009, 15.228], [-4.892, -0.58, 15.28], [-1.93, -0.251, 15.307], [-3.305, 2.037, 16.062], [-6.284, -2.889, 15.827], [-0.488, 6.351, 16.05], [-0.393, 3.483, 17.464], [-3.271, -1.112, 17.518], [-6.276, 3.366, 17.504], [-3.375, 4.856, 17.455], [-6.344, 0.306, 17.55], [-0.288, 0.326, 17.497], [-3.324, 1.888, 19.089], [-6.304, -2.657, 18.974], [-0.329, 6.362, 19.09], [-1.828, 4.101, 19.792], [-4.812, -0.373, 19.782], [-7.813, 4.156, 19.765], [-4.815, 4.122, 19.78], [-7.843, -0.434, 19.759], [-1.798, -0.342, 19.778], [-3.309, 6.364, 20.478], [-6.328, 1.859, 20.47], [-0.307, 1.868, 20.507], [-3.282, 3.444, 22.054], [-6.301, -1.106, 22.008], [-0.325, 7.914, 22.07], [-6.307, 4.778, 22.016], [-0.318, 4.795, 22.069], [-3.286, 0.318, 22.041], [-6.356, 1.838, 23.489], [-0.337, 1.881, 23.683], [-3.261, 6.346, 23.654], [-4.792, 4.085, 24.288], [-7.813, -0.37, 24.272], [-1.779, -0.429, 24.386], [-7.852, 4.068, 24.283], [-1.787, 4.157, 24.382], [-4.74, -0.42, 24.207]]}}], "notes_on_the_results": {"why_null": "Values of interface_energy_J_per_m2 and interface_energy_with_no_reservoir_J_per_m2 that aren't known to be sound are left out.", "notes": ["in cells 1 and 2 the two interfaces together are rich in the semiconductor's anions, as the search could choose among a face's endings and add atoms; a real contact with fewer to draw on could have another barrier", "at electron barriers under 0.14 eV the Fermi level is inside r²SCAN's own conduction band, whose electrons may hold the barrier up", "in all of its cells the two crystals have mixed, so the interface isn't abrupt: the barrier there is that of the mixed layer found, and not of the contact's own crystal and face, and the interface energy includes the heat of that reaction, as far as this thin cell and short search let it go", "the search could add or remove atoms at the chemical potentials given, as if from a reservoir", "along (001) this ordered alloy is a stack of pure planes, and the search tried only three of each face's four endings, so which parent compound's layer meets the contact, and a surplus of up to a plane, may come from that limit or from only a slight preference"]}, "run_times": ["structure search with the learned potential PET-MAD, 2 runs (68 to 133 atoms): 518 to 630 s each on 16 vCPUs (AMD EPYC).", "r²SCAN relaxation of a contact's cell in our DFT code, 2 runs (68 to 133 atoms): 88 to 558 s each on 16 vCPUs (AMD EPYC).", "r²SCAN single point of a contact's cell in our DFT code (68 atoms): 145 s on 16 vCPUs (Intel Xeon).", "r²SCAN single point of the bulk semiconductor in our DFT code (4 atoms): 23 s on 16 vCPUs (Intel Xeon).", "r²SCAN single points of the bulk references in our DFT code, 4 runs (1 to 6 atoms): 4 to 8 s each on 8 vCPUs (AMD EPYC).", "r²SCAN single points of the bulk references in our DFT code, 3 runs (2 to 3 atoms): 4 to 6 s each on 16 vCPUs (AMD EPYC).", "r²SCAN single point of a contact's cell in our DFT code (133 atoms): 137 s on 32 vCPUs (AMD EPYC)."]}